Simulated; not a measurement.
{"formula": "La3AlCrS7", "space_group": "P2_1", "property": "magnetic ground state among collinear orders", "method": {"name": "r²SCAN", "program": "dft", "known_error": "On insulators without a U in our tests, it told rightly whether a magnet has a net moment or is an antiferromagnet in 124 of 135, missed measured ordered moments by 0.4 μB on average, and gave an order to 9 of 22 that really have none. Its competing phases and elements may have used one too. Put on one zero, their energies agreed within 0.13 meV per atom in nine of ten, but about one magnetic run in fifty ended in another state."}, "notes": ["The moments are spins alone, and a site's is that within a sphere whose radius is about 0.4 of its atom's shortest bond.", "A label such as Cr2 counts that element's sites, in the structure's order."], "caution": "Some of these results are doubtful; see the notes after them.", "values": {"magnetic_order": "ferrimagnetic", "kind_of_order_is_decided_in_this_method": false, "net_moment_μB_per_formula_unit": 0.0, "site_moments_μB": {"Cr2": 3.27, "Cr1": -3.27, "S13": 0.04, "S12": -0.03}, "list_of_orders": [{"order": "spins opposed in half of the Cr–Cr pairs at 3.03 Å and none at 10.24 Å", "energy_meV_per_magnetic_atom": -6.5}, {"order": "spins opposed in half of the Cr–Cr pairs at 3.03 Å and 2/3 at 10.24 Å", "energy_meV_per_magnetic_atom": -6.4}, {"order": "parallel spins", "energy_meV_per_magnetic_atom": 0}, {"order": "spins opposed in none of the Cr–Cr pairs at 3.03 Å and 2/3 at 10.24 Å", "energy_meV_per_magnetic_atom": 0.3}, {"order": "the ground state's order (spins opposed in all of the Cr–Cr pairs at 3.03 Å and 2/3 at 10.24 Å)", "energy_meV_per_magnetic_atom": 97}]}, "structure": {"cell": {"a": 10.283, "b": 6.082, "c": 17.649, "beta": 90.1}, "sites": [["La", "2a", 0.0046, 0, 0.131], ["La", "2a", 0.0548, 0.4975, 0.3178], ["La", "2a", 0.2017, 0.4884, 0.5634], ["La", "2a", 0.3012, 0.9906, 0.9368], ["La", "2a", 0.4429, 0.9922, 0.1811], ["La", "2a", 0.4902, 0.4922, 0.3674], ["Al", "2a", 0.2483, 0.9126, 0.4178], ["Al", "2a", 0.2502, 0.4144, 0.0836], ["Cr", "2a", 0.2493, 0.2779, 0.7512], ["Cr", "2a", 0.2503, 0.7775, 0.7497], ["S", "2a", 0.0598, 0.4958, 0.7077], ["S", "2a", 0.0611, 0.7654, 0.4606], ["S", "2a", 0.0922, 0.9951, 0.8248], ["S", "2a", 0.0972, 0.2673, 0.0074], ["S", "2a", 0.218, 0.2694, 0.1996], ["S", "2a", 0.2233, 0.0322, 0.6392], ["S", "2a", 0.2473, 0.2773, 0.4169], ["S", "2a", 0.2471, 0.7785, 0.0834], ["S", "2a", 0.2801, 0.5316, 0.8617], ["S", "2a", 0.2818, 0.7684, 0.3022], ["S", "2a", 0.4057, 0.7684, 0.4911], ["S", "2a", 0.4098, 0.5579, 0.6786], ["S", "2a", 0.4379, 0.0584, 0.7941], ["S", "2a", 0.4391, 0.2697, 0.0425]], "relaxed_in": "r²SCAN", "starting_structure": "a calculated one from the Materials Project"}, "ground_state": {"method": "r²SCAN", "program": "dft", "energy_above_hull_meV_per_atom": 0}, "notes_on_the_results": {"notes": ["By their coarse meshes of k-points, the list's energies can be several meV off.", "The crystal's relaxation began in space group P6_3 with 24 atoms in the primitive cell, and didn't keep that symmetry.", "The magnetic order is undecided, since the states that were compared may fill their orbitals differently. The values are for the one that ends lowest. Its opposed Cr moments are equal, as in an antiferromagnet, and it counts as ferrimagnetic only because no symmetry relates their sites. Spins are opposed in all of the Cr1–Cr2 pairs at 3.04 Å.", "This is the lowest state found from six collinear starts. The list's distances and energies, per Cr, are from rougher runs with fewer k-points, on the structure relaxed from parallel spins. With the two compared states relaxed and with the full k-points, this state lies 34 meV per Cr below parallel spins. The order that is lowest in the list was relaxed too, and ended clearly higher. The list leaves out further states, from +143 up. In the list, the state at 0 is a metal.", "This order ends lower than in the list, after a relaxation that shifts atoms by up to 0.22 Å.", "This order drops a symmetry axis through the Cr ions, whose partly filled d level can then take a filling of its orbitals that parallel spins may have missed. So its difference from parallel spins may not be a coupling of the spins, and the order is in doubt.", "Without a U, the gap in r²SCAN of a compound with moments on an open d shell can be several times too narrow."]}}